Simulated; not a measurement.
{"property": "core-level binding energies and their shifts (XPS)", "surface": "α-cristobalite SiO₂(101) with 4.9 Si–CH₃ per nm²", "species": "O (oxygen atom), after a reaction on the surface. It has become CH3O (with CH3 from the slab, bonded to the surface's Si). Within the slab 1 Si–C bond opened.", "structure_from": "r²SCAN+rVV10 in our DFT code relaxed it, after a search with a learned potential. That search was for the whole adsorbate and met this product on the way, so other products may lie lower, and the barrier to it wasn't calculated. In that functional it lies at -5.37 eV from the clean slab and the free adsorbate.", "series": ["Core levels of the products of the adsorption of single atoms on α-cristobalite SiO₂(101) with 4.9 Si–CH₃ per nm², changing the element", "Core levels of the products of the adsorption of OHx on α-cristobalite SiO₂(101) with 4.9 Si–CH₃ per nm², changing the number of H", "Core levels of the products of the adsorption of O on α-cristobalite SiO₂(101), changing how the surface is ended"], "slab": "The slab was cut from the bulk crystal, with two sheets of tetrahedra. Its lowest layers are held at the bulk's places, and their cut bonds are capped with H. Its top was annealed with the learned potential PET-MAD-S 1.6, and r²SCAN+rVV10 then chose among several forms. Here its cell has 57 O, 32 Si, 32 H and 8 C in all, on 1.63 nm², which makes 0.61 of the added species per nm².", "definition": "A binding energy is the energy that takes one electron out of that atom's core shell, with the other electrons relaxed and the nuclei held, as in the main line of an X-ray photoelectron spectrum (XPS). It counts from the clean face's vacuum level, with the substrate's own lines held where they are on the clean face, as spectra are aligned in practice. A measured spectrum counts from the sample's Fermi level, and so lies several eV lower, so it's the distances between the lines here, the substrate's included, that compare with one. A shift is this line less the other, so that a positive one is a higher binding energy. Its initial-state part is the change in the depth of the shell's Kohn–Sham level without a hole, and its final-state part is the rest, which is negative where the hole is better screened. Satellites, multiplets and vibrations are left out.", "method": "Plane-wave PAW DFT in VASP 6.6.1, in r²SCAN, HSE06 and PBEsol, all on that one structure, with a cutoff of 450 eV, real-space projectors, Gaussian smearing of 0.05 eV, the Γ point, and the Coulomb kernel cut off across the vacuum. The PAW files are O, Si_GW, H and C. Each energy is the difference of two self-consistent total energies, with and without the hole (ΔSCF). The hole is spherical and has no spin, and the rest of the core is frozen. The runs have no spin. The electron leaves the slab. Our own classical correction turns the thin slab, with a hole in every cell, into a thick solid with one hole. It treats the hole as a charge in a layered dielectric (after Komsa and Pasquarello, Phys. Rev. Lett. 110, 095505, 2013), whose permittivity is the slab's own answer to a field in r²SCAN. With a hole the bands' fillings are held, with few or no empty bands, so VASP's warnings of too few bands and of their order are expected. The energy is minimised until a step gains under 3 meV, or for at most 16 steps (twice, if those still gain over 30), in PBEsol from the ground state's orbitals, and then in each other functional from the last one's. That aims at the state which grows out of the ground state, though where the hole pulls an empty level down, electrons can drift into it. Charges are Bader's, from critic2, and count the hole's own. They're only a rough guide to a shift, since a hole makes its atom's basin swell, and the border between two atoms of one element moves easily. So a species' gain of Bader electrons overstates what the hole draws from the slab, most of all where its atom is bonded to the surface. A bond here is a distance within about 0.4 Å of the sum of two covalent radii.", "scale": "The calculation gives only differences, so each functional is made to match one measured line of each element, which no shift depends on: O 1s at 539.9 eV in H2O gas (as given by Ozaki et al., 2016); Si 2p3/2 at 107.1 eV in SiH4 gas (our estimate from the 107.3 eV that Ozaki et al., 2016 give for Si 2p, which we take for the doublet's centre); C 1s at 290.84 eV in CH4 gas (as given by Wang and Chong, 2025).", "known_errors": "Our lab check was on OH, water and small molecules on oxides, half of them on TiO₂. r²SCAN missed 14 measured shifts between two lines of one element in one sample by 0.30 eV on average, or 11% of their mean size (HSE06 by 0.31 eV and PBEsol by 0.29 eV), and by 1.1 at most, and had the right sign in 14 of the 14 of 0.2 eV or more. It missed 4 distances between lines of unlike elements by 0.34 eV on average, or 0.16% (HSE06 by 0.26 eV and PBEsol by 0.53 eV), and by 0.5 at most. That met our own marks. It had no case like this one, with such a species on this sort of substrate, so these values' errors may be larger. On the molecules by which we chose the PAW files, r²SCAN's shifts differed on average from those of all-electron PySCF, whose whole core relaxes, by 0.03 eV for O (2%; 8 molecules; 0.05 eV in the final-state part alone), 0.18 eV for Si (7%; 6 molecules; 0.11 eV in the final-state part alone) and 0.05 eV for C (1%; 10 molecules; 0.03 eV in the final-state part alone). In tests on a few insulators and semiconductors, a line moved by 0.03 eV on average and 0.16 at most with the holes twice as far apart, at the same coverage (21 holes, in PBEsol); by 0.03 eV on average and 0.10 at most with a thicker slab (9 holes, in PBEsol); by 0.01 eV on average and 0.08 at most with a finer k-mesh (15 holes, in PBEsol); by 0.03 eV on average and 0.13 at most with a cutoff of 600 eV and exact projectors (9 holes, in r²SCAN). Between our thin slabs of one compound, the distance of the substrate's own lines from each other varies by up to about 0.4 eV (0.7 in SrTiO₃). No shift of a surface species from a free molecule was checked against measurements, and such a one also has the error of the face's vacuum level. The lines are for this coverage, and include the field of the species in the other cells. In three PBEsol tests outside metals, a quarter of the coverage moved a line by 0.14 to 0.37 eV, or 14 to 27% of the species' change to the vacuum level. A line also depends on its structure: bonds 0.02 Å shorter moved one molecule's Hf 4f by 0.22 eV.", "substrate": {"about": "Its own lines are of a hole on one atom near the clean slab's middle, which is only 4 Å under its outermost atoms, moved by their initial-state shifts to the mean of that element's atoms there.", "binding_energy_eV": {"Si 2p3/2": {"r²SCAN": 107.46, "HSE06": 107.46, "PBEsol": 107.22}, "O 1s": {"r²SCAN": 536.82, "HSE06": 536.75, "PBEsol": 536.8}}, "electronic_permittivity_in_the_slab's_middle_in_r²SCAN": 2.2, "change_of_the_vacuum_level_from_the_clean_face's_in_r²SCAN_eV": -0.03}, "lines": [{"line": "O 1s", "atom": "O1", "which_is": "O, bonded to C and Si of the surface", "atoms_like_it_with_itself": 1, "bond_lengths_ang": {"surface C": [1.42], "surface Si": [1.63]}, "height_over_the_clean_face's_outermost_heavy_atom_ang": -0.8, "binding_energy_eV": {"r²SCAN": 537.3, "HSE06": 537.26, "PBEsol": 537.34}, "shifts": [{"from": "the substrate's own line", "eV": {"r²SCAN": 0.47, "HSE06": 0.51, "PBEsol": 0.54}, "initial-state_part_in_r²SCAN_eV": 0.25, "final-state_part_in_r²SCAN_eV": 0.22}, {"from": "free H2O's O bonded to 2 H", "eV": {"r²SCAN": -2.6, "HSE06": -2.64, "PBEsol": -2.56}, "initial-state_part_in_r²SCAN_eV": -0.18, "final-state_part_in_r²SCAN_eV": -2.42}], "in_r²SCAN": {"bader_charge_without_and_with_the_hole_e": [-1.4, -0.78], "species'_gain_of_bader_electrons_with_the_hole": 0.39, "correction_for_the_hole's_images_already_included_eV": 2.0}}, {"line": "Si 2p3/2", "atom": "Si2", "which_is": "surface Si bonded to 3 O, and to O of the species", "atoms_like_it_with_itself": 1, "bond_lengths_ang": {"O": [1.61, 1.62, 1.62], "species O": [1.63]}, "height_over_the_clean_face's_outermost_heavy_atom_ang": -2.3, "binding_energy_eV": {"r²SCAN": 107.51, "HSE06": 107.52, "PBEsol": 107.28}, "shifts": [{"from": "the substrate's own line", "eV": {"r²SCAN": 0.05, "HSE06": 0.06, "PBEsol": 0.06}, "initial-state_part_in_r²SCAN_eV": -0.04, "final-state_part_in_r²SCAN_eV": 0.09}], "in_r²SCAN": {"bader_charge_without_and_with_the_hole_e": [3.23, 3.49], "correction_for_the_hole's_images_already_included_eV": 1.92}}, {"line": "C 1s", "atom": "C3", "which_is": "surface C bonded to 3 H, and to O of the species", "atoms_like_it_with_itself": 1, "bond_lengths_ang": {"H": [1.09, 1.09, 1.09], "species O": [1.42]}, "height_over_the_clean_face's_outermost_heavy_atom_ang": 0.3, "binding_energy_eV": {"r²SCAN": 291.61, "HSE06": 291.62, "PBEsol": 291.5}, "in_r²SCAN": {"bader_charge_without_and_with_the_hole_e": [0.49, -0.58], "correction_for_the_hole's_images_already_included_eV": 2.09}}], "agreement_of_the_functionals": {"shifts_whose_sign_they_agree_on": 2, "shifts_whose_sign_they_disagree_on": 0, "other_shifts_within_0.1_eV_of_zero_in_one_or_more": 1, "their_mean_span": "0.05 eV, or 5% of the shifts' mean size"}, "clean_face's_top_atoms'_binding_energies_in_r²SCAN_eV": ["C bonded to 3 H and Si, 0.0 Å deep: 289.29", "Si bonded to 3 O and C, 1.7 Å deep: 107.06", "O bonded to 2 Si, 1.7 Å deep: 536.93", "Si bonded to 4 O, 2.8 Å deep: 107.51", "C bonded to 3 H and Si, 0.5 Å deep: 289.20", "Si bonded to 3 O and C, 2.2 Å deep: 107.03", "O bonded to 2 Si, 2.4 Å deep: 536.92", "O bonded to 2 Si, 2.8 Å deep: 536.84"], "structure": {"about": "In Å, with z along the outward normal. The atoms with lines are numbered, and the rest of the species and the slab's nearest atoms follow.", "cell_ang": [[12.857, 0.0, 0.0], [-2.052, 12.692, 0.0], [0.0, 0.0, 20.0]], "atoms": ["O1 0.00 0.00 0.00", "Si2 -0.06 -0.62 -1.50", "C3 -0.53 -0.70 1.12", "H -0.06 -1.69 1.22", "H -0.31 -0.12 2.01", "H -1.61 -0.83 1.02", "O 0.56 0.49 -2.49", "O -1.57 -1.01 -1.93", "O 0.83 -1.97 -1.57", "H 2.58 -0.05 0.86", "H -0.84 2.70 0.73", "Si -3.04 -0.34 -1.99", "Si 0.68 -3.52 -2.00", "Si 1.29 1.93 -2.47", "H 0.86 3.06 1.03", "O -2.90 1.21 -1.56", "O 2.51 1.97 -1.41", "C -0.10 3.50 0.73"]}, "run_times": ["the ground state of a slab in VASP, in PBEsol and then r²SCAN and then HSE06, with its answer to a field (129 atoms): 963 s on 16 vCPUs (AMD EPYC).", "a core hole of a slab in VASP, in PBEsol and then r²SCAN and then HSE06, 3 runs (129 atoms): 558 to 787 s each on 16 vCPUs (AMD EPYC, Intel Xeon)."]}